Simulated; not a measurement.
{"formula": "TiNbAl", "space_group": "Pnma", "property": "electric field gradients and quadrupole couplings", "method": {"name": "r²SCAN", "program": "dft", "known_error": "In our tests on 74 crystals, 83 quadrupole couplings of various elements lay typically 10% from the measured ones, and within 25% four times in five, though small ones can be far off."}, "notes": ["The gradients are for atoms at rest. Vzz is the tensor's principal value of largest size. A coupling is the size of eQVzz/h, for the isotope's tabulated quadrupole moment Q (Stone, IAEA, INDC(NDS)-0833, 2021)."], "caution": "Some of these results are doubtful; see the notes after them.", "structure": {"cell": {"a": 5.362, "b": 4.483, "c": 8.44}, "sites": [["Ti", "4c", 0.1145, 0.25, 0.188], ["Nb", "4c", 0.1513, 0.25, 0.5258], ["Al", "4c", 0.1762, 0.25, 0.8517]], "relaxed_in": "r²SCAN", "starting_structure": "a calculated one from the Open Quantum Materials Database"}, "values": {"sites": {"Ti": {"Vzz_1e21_V_per_m2": -2.22, "asymmetry": 0.13, "isotope": "49Ti", "quadrupole_coupling_size_MHz": 13.2, "highest_NQR_line_MHz": 2.83}, "Nb": {"Vzz_1e21_V_per_m2": 1.58, "asymmetry": 0.4, "isotope": "93Nb", "quadrupole_coupling_size_MHz": 12.2, "highest_NQR_line_MHz": 2.01}, "Al": {"Vzz_1e21_V_per_m2": 1.51, "asymmetry": 0.58, "Vzz_axis": "towards a neighbouring Nb", "isotope": "27Al", "quadrupole_coupling_size_MHz": 5.34, "highest_NQR_line_MHz": 1.51}}}, "ground_state": {"method": "r²SCAN", "program": "dft", "energy_above_hull_meV_per_atom": 64, "magnetic_order": "none"}, "notes_on_the_results": {"notes": ["By Löwdin's projections, Al's p orbital along the axis of Vzz holds 0.79 electrons, and the two across it 0.87 each on average. These counts move charge from anions to cations, so they compare only between sites with like neighbours, and to about 0.03 electron. In our tests an imbalance of under 0.2 electron followed the gradient poorly.", "At Ti and Nb, a coarser mesh of k-points may change the gradient by up to a quarter, or by 0.04 × 10²¹ V/m² where it is small.", "The remaining notes are on the crystal's structure and ground state.", "The crystal lies 64 meV per atom above another structure of this formula, one built by analogy with a form of TiNbGa, in space group P6_3/mmc."]}, "run_times": {"this_property": ["r²SCAN single point with electric field gradients, 2 runs (12 atoms): 6 s (450 k-points) and 15 s (972 k-points) on 16 vCPUs (AMD EPYC).", "r²SCAN single point (12 atoms, 450 k-points): 10 s on 16 vCPUs (Intel Xeon).", "Together these used 8.3 vCPU-minutes."]}}